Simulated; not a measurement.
{"formula": "Cu(SCN)2", "space_group": "P-1", "property": "lattice thermal conductivity", "of": {"temperature_K": 600}, "method": {"name": "the phonons' Boltzmann equation with three-phonon, four-phonon and isotope scattering but none by spins, and wave-like tunnelling between branches, on forces from r²SCAN+rVV10", "program": "The DFT code, phono3py 4.13 and FourPhonon 1.3, with our own scripts for the force constants", "known_error": "In our tests near 300 K, some in PBEsol, crystals that were too anharmonic for this method or had imaginary modes came out at 0.3 to 4 times the measured value."}, "notes": ["The forces are those of the antiferromagnetic state that was calculated, at 0 K. Heat that the spins carry is left out, and so is their scattering of phonons. That scattering would lower the lattice's part, above all where the spins are disordered. In our test at 300 K, MnF₂, MnO and MnTe, and NiO and Fe₂O₃ with a U, came out at 0.7 to 1.4 times their measured conductivities, but Cr₂O₃ at 3.4 times.", "Wavevectors q are in the reciprocal axes of the conventional cell.", "The remaining notes are on the crystal's structure and ground state.", "Without a U, the gap in r²SCAN+rVV10 of a compound with moments on an open d shell can be several times too narrow.", "r²SCAN+rVV10 can choose the wrong magnetic order, or give one to a crystal that really has none."], "caution": "Some of these results are doubtful; see the notes after them.", "values": {"conductivity_W_per_m_K": null}, "structure": {"cell": {"a": 3.829, "b": 5.47, "c": 6.006, "alpha": 79.43, "beta": 85.27, "gamma": 71.05}, "sites": [["Cu", "1a", 0, 0, 0], ["C", "2i", 0.2268, 0.513, 0.7868], ["N", "2i", 0.1621, 0.7196, 0.8379], ["S", "2i", 0.3232, 0.2249, 0.7145]], "relaxed_in": "r²SCAN+rVV10", "starting_structure": "a measured one from the Crystallography Open Database"}, "ground_state": {"method": "r²SCAN+rVV10", "program": "dft", "energy_above_hull_meV_per_atom": 341, "magnetic_order": "antiferromagnetic"}, "notes_on_the_results": {"notes": ["The conductivity isn't settled, since the calculation gives its phonons a mean width of 33.2% of their frequencies, counting none as over 100%, which is too wide for the method, whose limit is 8%. That width may be the method's error, since the crystal has stiff bonds, with phonons up to 2178 cm⁻¹, and where such bonds swing, as in a molecular ion, this method can overstate four-phonon scattering. Without four-phonon scattering, whose calculated rates are unsure once they are so high, the mean width would be 5.1%. The fitted force constants give no imaginary phonon.", "Much of the heat would pass by tunnelling between modes, which this method overestimates in a crystal of weakly bound layers, chains or molecules. The solution itself came to 1.10 W/(m K), as a mean over directions. That and the figures below may be far off, and count as no values. In our tests, crystals that were too anharmonic mostly came out at 0.4 to 0.9 times their measured conductivities, but CuI at 4 times. The force constants were fitted to the forces in 100 randomly displaced supercells, with Born charges found by perturbation theory with PBEsol+U, on the crystal as relaxed in that, with a U of 7 eV on Cu.", "By direction, the solution came to 0.42 W/(m K) along a, 2.55 along b and 0.56 along c, and its principal values are 0.26, 0.40 and 2.63. The lowest lies 46° from c. The lowest isn't settled, since much of it is tunnelling between modes, which this method overestimates across weakly bound layers or chains. The middle principal value, 0.40, may be too high, since 41% of it is tunnelling between modes, which this method overestimates across weakly bound chains or molecules.", "The heat capacity is 2.14 MJ/(m³ K). In displacements as large as classical thermal motion's, the cubic forces are 23% of the harmonic ones. The strongest bonds set that figure, which says little of a loosely held atom. Over all the modes, most of which carry little heat, the phonons' widths are on average 33.2% of their frequencies, and would be 5.1% without four-phonon scattering. Four-phonon collisions make 57% of the scattering of those that carry the heat.", "Half of the heat is carried by phonons below 45 cm⁻¹, and nine tenths below 145, in a spectrum that reaches 2178 and whose widest gap runs from 848 to 2148. Half is carried by free paths of over 5.7 nm, in modes that hold 0.67% of the heat capacity. Half is carried by phonons that are faster than 3.0 km/s, and half by those that live longer than 1.7 ps. These medians follow whichever modes still carry the heat, so more scattering can raise them.", "By frequency, in steps of 25 cm⁻¹ from zero, the shares of the heat are 18, 42, 13, 6, 8, 4, 1, 2 and 4%, with 3% above 225. By branch, counted from the lowest at each wavevector, the first 6 carry 17, 22, 35, 4, 11 and 1%, and the other 15 together 10%.", "These are the 8 modes with the largest shares of the heat on this mesh of 1,485 wavevectors, each with its number of equivalent wavevectors, its frequency, speed and lifetime, and their joint share: branch 3 at q = (0, 1/11, 0), ×2, 42 cm⁻¹, 7.3 km/s, 3.9 ps, 3.0%; branch 1 at q = (0, 0, 1/9), ×2, 9 cm⁻¹, 2.2 km/s, 37 ps, 2.9%; branch 3 at q = (1/15, 1/11, 1/9), ×2, 42 cm⁻¹, 6.8 km/s, 3.8 ps, 2.6%; branch 3 at q = (1/15, 1/11, 0), ×2, 40 cm⁻¹, 7.0 km/s, 3.5 ps, 2.6%; branch 3 at q = (0, 1/11, 1/9), ×2, 44 cm⁻¹, 7.0 km/s, 3.6 ps, 2.6%; branch 3 at q = (0, 1/11, −1/9), ×2, 42 cm⁻¹, 7.1 km/s, 2.9 ps, 1.8%; branch 2 at q = (1/15, 0, −1/9), ×2, 16 cm⁻¹, 3.4 km/s, 9.5 ps, 1.4%; branch 3 at q = (1/15, −1/11, 0), ×2, 49 cm⁻¹, 6.7 km/s, 2.7 ps, 1.4%. The modes nearest Γ also stand for the longer waves that the mesh misses, so their shares, and those of the lowest frequencies, depend on the mesh. The four-phonon rates are sampled at random, so the lifetime and share of a mode that is scattered mostly that way can be far off.", "It would be 119% higher without four-phonon scattering, the same with one isotope of each element, and the same by relaxation times, which treat every collision as resisting the flow. The rise without four-phonon scattering is more than those collisions' share suggests, partly since it rests on modes with little other scattering, which are sampled coarsely. Tunnelling between modes gives 49% of it, or 0.54 W/(m K), which is left out of the shares of the heat above. Our own correction for the longest sound waves, which phono3py's mesh samples poorly, gives 6% of the conductivity. In grains of 100 nm, whose walls scatter every phonon, it is 1.04 W/(m K), or 95% as much. Of the heat in those grains, tunnelling aside, half is carried below 47 cm⁻¹ and nine tenths below 162, and the lowest three branches carry 72%. Tunnelling isn't calculated again for the mean values without four-phonon scattering, with one isotope of each element and in grains, but is held at 0.54 W/(m K).", "By the fitted force constants, the lowest optical mode at Γ is 67 cm⁻¹, with 50% of its kinetic energy on Cu and 48% on S; and the lowest mode of the waves that double the cell, at q = (0, 0, 1/2), is 26 cm⁻¹, moving the atoms mostly along b, with 36% of its kinetic energy on Cu, 35% on S, 16% on N and 13% on C. Under 40 cm⁻¹ the fit can be off by tens of cm⁻¹, and can hide a weak instability.", "At 600 K its phonons are strongly damped. Heat then also shifts their frequencies, which is left out, and can change the value by a third or more. The widths and the four-phonon share may be too high, and the conductivity too low, since the crystal has stiff bonds, with phonons up to 2178 cm⁻¹, and where such bonds swing, as in a molecular ion, this method can overstate four-phonon scattering.", "A separate calculation of its harmonic spectrum, by frozen waves, found no imaginary mode at its own wavevectors."]}, "run_times": {"this_property": ["Drawing of randomly displaced supercells: 2 s on 4 vCPUs (AMD EPYC).", "r²SCAN+rVV10 single point, 104 runs (spin-polarised): from 15 s (42 atoms, 9 k-points) to 55 s (70 atoms, 12 k-points) on 16 vCPUs (AMD EPYC), summing to 46 min.", "PBEsol+U single point, 4 runs (14 atoms, spin-polarised): from 13 s (24 k-points, light settings) to 20 s (36 k-points) on 4 vCPUs (AMD EPYC), summing to 61 s.", "PBEsol+U single point (14 atoms, 192 k-points, spin-polarised): 22 s on 16 vCPUs (AMD EPYC).", "PBEsol+U search for the lowest filling of the orbitals, 2 runs (14 atoms, 12 k-points, spin-polarised, light settings): 7 to 10 s each on 4 vCPUs (AMD EPYC).", "PBEsol+U relaxation, 3 runs (14 atoms, spin-polarised): from 16 s (168 k-points, 2 steps) to 41 s (96 k-points, 14 steps) on 16 vCPUs (AMD EPYC), summing to 80 s.", "PBEsol+U single point with band energies, 3 runs (14 atoms, 168 k-points, spin-polarised): from 13 s (bands at 29 k-points) to 24 s (bands at 246 k-points) on 16 vCPUs (AMD EPYC), summing to 52 s.", "PBEsol+U DFPT permittivity and Born charges with their ground state (14 atoms, 168 k-points, 384-point k-mesh for the field's response in a reduced basis, 960-point k-mesh for the sum of the electric susceptibility, spin-polarised): 7.0 min on 16 vCPUs (AMD EPYC).", "phono3py and FourPhonon, phonon Boltzmann transport with three-phonon scattering and randomly sampled four-phonon processes, after a fit of force constants to given forces (7 atoms, 1,485 three-phonon q-points): 9.8 min on 16 vCPUs (AMD EPYC).", "Together these used 18 vCPU-hours."]}}